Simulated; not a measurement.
{"formula": "Cs2MnS2", "space_group": "Ibam", "property": "electronic permittivity and Born charges", "method": {"name": "HSE06 perturbation theory, with the ions held, on the structure from r²SCAN+rVV10, in its magnetic order", "program": "dft", "known_error": "In our tests of HSE06 on 15 magnetic insulators, beside four in which it gave no value or didn't finish, the electronic permittivity was typically 6% from the measured one, and no crystal's mean error was much over 10%, except in two compounds of Eu, whose values were 20 and 51% too high."}, "notes": ["The indices and the reflectance, at normal incidence, hold well below the gap and above the vibrations, and the polarisability is by Clausius and Mossotti's relation. A single permittivity is a mean over directions, and the single index and the reflectance follow from the mean electronic permittivity. The principal indices are listed lowest first, and the birefringence is their spread.", "Tensors have x along a and y in the plane of a and b, and a Born tensor is that of the atom at its site's listed position, with a row for each direction of the field.", "The structure's stability wasn't tested in HSE06.", "The remaining notes are on the crystal's structure and ground state.", "Without a U, the gap in r²SCAN+rVV10 of a compound with moments on an open d shell can be several times too narrow.", "r²SCAN+rVV10 can choose the wrong magnetic order, or give one to a crystal that really has none."], "values": {"electronic_permittivity": 3.78, "refractive_index": 1.94, "principal_refractive_indices": [1.887, 1.903, 2.037], "birefringence": 0.15, "reflectance_below_the_gap": 0.103, "electronic_polarisability_Å3_per_formula_unit": 18.3, "electronic_permittivity_tensor": [[3.62, 0, 0], [0, 3.56, 0], [0, 0, 4.15]], "born_charges_e": [{"site": "Cs", "mean": 1.29, "tensor": [[1.3, 0.22, 0], [0.12, 1.33, 0], [0, 0, 1.24]]}, {"site": "Mn", "mean": 1.55, "tensor": [[1.21, 0, 0], [0, 1.13, 0], [0, 0, 2.31]]}, {"site": "S", "mean": -2.07, "tensor": [[-1.91, -0.51, 0], [-0.46, -1.9, 0], [0, 0, -2.4]]}]}, "structure": {"cell": {"a": 7.318, "b": 13.806, "c": 6.317}, "sites": [["Cs", "8j", 0.1588, 0.3492, 0], ["Mn", "4a", 0, 0, 0.25], ["S", "8j", 0.1763, 0.0945, 0]], "relaxed_in": "r²SCAN+rVV10", "starting_structure": "a calculated one from the Materials Project"}, "ground_state": {"method": "r²SCAN+rVV10", "program": "dft", "energy_above_hull_meV_per_atom": 0, "magnetic_order": "antiferromagnetic"}, "run_times": {"this_property": ["HSE06 single point (10 atoms, 16 k-points, spin-polarised): 28 s on 16 vCPUs (AMD EPYC).", "HSE06 DFPT permittivity and Born charges with their ground state (10 atoms, 16 k-points, further k-points of its own for the field's response, spin-polarised): 2.1 min on 32 vCPUs (AMD EPYC).", "Together these used 76 vCPU-minutes."]}}